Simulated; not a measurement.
{"formula": "InTe", "space_group": "R-3m", "property": "band gap under pressure", "method": {"name": "r²SCAN+rVV10, from cells of slightly less and more volume with the shape and atoms relaxed, at 0 K", "program": "dft", "known_error": "In our tests of r²SCAN on nine mostly stiff crystals without moments, the gap's dE/d ln V was on average 1.0 eV from the measured one and its dE/dP 7 meV per GPa, though a soft crystal's error per GPa can be many times that."}, "notes": ["Its molecules, chains or layers are only weakly bound to one another, so the modulus, and any slope per GPa, is rough.", "The slopes leave out spin–orbit coupling, which can change them.", "The remaining notes are on the crystal's structure and ground state.", "Without spin–orbit coupling, a narrow gap in r²SCAN+rVV10 of a compound of Sb, Te, Hg or Tl can be too wide as well as too narrow."], "caution": "Some of these results are doubtful; see the notes after them.", "structure": {"cell": {"a": 4.317, "c": 26.71}, "sites": [["In", "6c", 0, 0, 0.052], ["Te", "6c", 0, 0, 0.2298]], "relaxed_in": "r²SCAN+rVV10", "starting_structure": "a calculated one from the Alexandria database"}, "values": {"gap_slope_with_pressure_meV_per_GPa": -146, "gap_slope_with_log_volume_eV": 3.16, "least_direct_gap_slope_with_log_volume_eV": -0.85, "hydrostatic_bulk_modulus_GPa": 21.7}, "measured": ["Measured on InTe (I4/mcm): bulk modulus 28.7 GPa (high-pressure diffraction)."], "ground_state": {"method": "r²SCAN+rVV10", "program": "dft", "energy_above_hull_meV_per_atom": 0, "band_gap_eV": 0.61, "band_gap_with_spin_orbit_eV": 0.51, "magnetic_order": "none"}, "notes_on_the_results": {"notes": ["With 2% less and more volume (steps of 0.02 in ln V), and the shape and atoms relaxed, the pressure changes by +0.48 and −0.39 GPa, which is a bulk modulus of 21.7 GPa. Each 1% of volume changes a by 0.22% and c by 0.56%.", "The r²SCAN+rVV10 gap changes by −62 meV when squeezed and by +65 meV when stretched, so dE/d ln V is 3.16 eV and dE/dP is −145.5 meV per GPa.", "The least direct gap changes by +19 meV when squeezed and by −15 meV when stretched, so its dE/d ln V is −0.85 eV and its dE/dP is 39.0 meV per GPa.", "A slope of under 1 eV in the volume is within the method's error, so even its sign is unsure."]}, "run_times": {"this_property": ["r²SCAN+rVV10 relaxation in a fixed cell, 7 runs (4 atoms, 338 k-points): from 10 s (1 step) to 21 s (4 steps) on 4 vCPUs (AMD EPYC), summing to 1.8 min.", "r²SCAN+rVV10 single point with band energies, 3 runs (4 atoms, 196 k-points, bands at 39 k-points): 8 to 9 s each on 4 vCPUs (AMD EPYC), summing to 26 s.", "Together these used 8.8 vCPU-minutes."]}}